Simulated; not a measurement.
{"material": "amorphous Si₇₄Al₁₈B₈ oxynitride with 48% N", "family": "silicate glasses and oxynitrides", "design": {"base": "Si", "second": "B", "second_percent": 8, "third": "Al", "third_percent": 18, "fourth": null, "fourth_percent": 0, "nitrogen": 48}, "nominal_atomic_percent": {"Al": 7.18, "B": 3.19, "N": 28.86, "O": 31.27, "Si": 29.5}, "method": "One cell of this glass, which learned potentials quenched from the melt and DFT then relaxed. One cell's values scatter about the glass's. Springs kept the hot anions from pairing. So fast a quench leaves more disorder than a real glass has, and the composition may really crystallise or unmix. VASP then calculated the cells in r²SCAN+rVV10 at one k-point, without spin. A cell counts as relaxed if no force is over 0.15 eV/Å. A learned potential proposes how the ions follow a strain or a field, and directions in which it slides are pinned. That can leave one cell's modulus a fifth too high. The moduli are Voigt's averages, an upper bound. Neighbours are counted within 1.32 times the cation's usual distance to its three nearest anions, and their means are over the cations. The mean bond length averages each kind of bond's median. The formation energy is from the elements' crystals and molecules, whose runs had their own cutoff and k-meshes, with no correction. The electrons' responses are plain r²SCAN's. The spectrum is of independent electrons on a finer mesh, with the empty bands raised by HSE06's shift. Tauc's line is fitted where α is 30,000 to 200,000 per cm, and no gap is given where it ends well below the cells' lowest transitions. The index is at 633 nm, from ε∞ in a finite field, with that spectrum's dispersion.", "check_against_measurements": {"summary": "Against measurements on dense films and bulk glasses of oxides and oxynitrides, this method's mean error, and its root-mean-square error in a change, were: density 1% low and 5% (45 cases); Young's modulus 18% low and 21% (29 cases); index 1% high and 3% (34 cases); dielectric constant κ 3% low and 37% (76 cases); Tauc gap 13% low and 23% (31 cases, and 1 with no value). Over amorphous materials of all sorts, they were 1% high and 2% for 50 bond lengths, and 1% high and 13% for 53 coordination numbers. No formation energy or thermal conductivity was compared.", "properties": {"density": {"bar": "met", "least_change_taken_as_resolved": "12%"}, "Young's modulus": {"bar": "missed, with an error in a change of 21% (23% among films), against a bar of 11% and 64% for predicting no change", "least_change_taken_as_resolved": "26%"}, "refractive index": {"bar": "missed, with an error in a change of 4.1% among films, against a bar of 3.5% and 19% for predicting no change", "least_change_taken_as_resolved": "7%"}, "dielectric constant κ": {"bar": "missed, with an error in a change of 37% (45% among films), against a bar of 15% and 90% for predicting no change", "least_change_taken_as_resolved": "45%"}, "Tauc gap": {"bar": "missed, with an error in a change of 23%, against a bar of 9% and 39% for predicting no change", "least_change_taken_as_resolved": "26%"}, "mean bond length": {"bar": "missed, with an error in a change of 2.7% among films, against a bar of 2% and 22% for predicting no change", "least_change_taken_as_resolved": "4%"}, "mean coordination number": {"bar": "missed, with an error in a change of 13% (15% among films), against a bar of 10% and 69% for predicting no change", "least_change_taken_as_resolved": "17%"}}}, "caution": "Some of these results are doubtful; see the notes after them.", "atoms_in_the_cell": {"Al": 8, "B": 3, "N": 29, "O": 31, "Si": 29}, "density_g_per_cm3": 2.887, "youngs_modulus_gpa": 178.014, "mean_coordination": 3.975, "mean_bond_length_angstrom": 1.711, "formation_energy_ev_per_atom": -2.007, "bulk_modulus_gpa": 111.972, "shear_modulus_gpa": 72.069, "failures": [], "structure_from_the_learned_potential": {"cubic_cell_side_angstrom": 10.423, "positions_angstrom": {"Al": [[1.994, 1.093, 4.953], [1.509, 5.381, 2.908], [8.308, 8.826, 2.885], [8.419, 8.394, 5.906], [7.344, 4.992, 3.132], [4.507, 6.959, 2.324], [9.767, 0.523, 4.673], [4.71, 1.965, 3.694]], "B": [[9.846, 5.372, 9.146], [7.338, 2.241, 4.136], [3.237, 6.579, 9.18]], "N": [[2.212, 9.023, 2.359], [6.354, 5.573, 7.687], [2.732, 5.146, 9.315], [0.599, 0.639, 5.971], [3.687, 0.913, 2.473], [1.964, 0.07, 10.395], [3.076, 7.749, 10.133], [0.416, 4.306, 8.943], [7.308, 4.991, 1.259], [6.354, 1.165, 4.129], [7.183, 8.583, 4.414], [10.252, 6.004, 10.399], [0.556, 3.858, 3.421], [7.316, 3.23, 9.247], [9.112, 1.783, 7.637], [3.241, 10.144, 4.895], [0.214, 8.707, 0.459], [8.97, 0.808, 10.239], [5.777, 6.085, 3.578], [8.333, 7.474, 1.705], [8.678, 2.076, 4.7], [4.349, 4.939, 5.767], [4.711, 8.51, 3.27], [5.48, 7.184, 0.8], [3.758, 2.028, 5.57], [3.906, 0.308, 7.939], [3.357, 2.173, 10.075], [0.547, 6.923, 2.469], [4.715, 3.45, 7.985]], "O": [[5.188, 7.437, 5.875], [6.689, 0.669, 8.701], [5.513, 8.572, 8.725], [3.262, 5.944, 3.238], [4.279, 3.617, 3.362], [0.852, 5.651, 4.868], [8.361, 10.185, 5.707], [1.448, 1.6, 8.261], [5.127, 4.085, 0.17], [9.337, 2.256, 2.019], [9.958, 9.208, 3.652], [4.787, 9.984, 10.417], [10.403, 9.951, 8.43], [1.431, 2.243, 1.405], [7.149, 3.216, 6.595], [2.241, 3.755, 6.89], [0.775, 1.16, 3.585], [1.645, 7.988, 4.811], [6.937, 2.171, 1.116], [3.958, 6.71, 8.041], [7.57, 7.036, 9.721], [9.79, 3.966, 6.116], [9.878, 7.586, 6.057], [5.675, 10.186, 6.219], [6.871, 3.411, 3.648], [7.596, 7.902, 7.286], [8.716, 5.372, 4.117], [1.447, 6.34, 7.211], [8.965, 5.68, 8.182], [8.022, 10.389, 2.238], [1.967, 4.775, 1.309]], "Si": [[3.989, 3.663, 9.541], [2.715, 0.968, 9.009], [6.82, 10.264, 5.051], [1.6, 4.845, 7.857], [8.032, 1.621, 8.946], [5.347, 10.207, 8.819], [0.165, 0.897, 7.512], [2.756, 1.379, 1.104], [10.329, 10.151, 10.027], [6.435, 3.867, 7.898], [7.132, 6.641, 0.792], [4.441, 5.036, 4.054], [7.619, 6.616, 8.187], [5.717, 7.683, 4.354], [6.716, 3.651, 0.41], [4.97, 6.176, 6.855], [1.956, 8.841, 0.632], [8.7, 2.749, 6.263], [4.792, 8.318, 10.189], [0.394, 2.436, 2.619], [0.868, 6.969, 5.81], [3.808, 3.477, 6.507], [4.144, 0.381, 6.18], [3.548, 9.747, 3.26], [1.232, 4.98, 10.369], [9.941, 7.226, 1.146], [8.273, 1.253, 1.353], [0.96, 8.308, 3.347], [10.017, 4.574, 4.609]]}}, "structure_relaxed_by_dft": {"cubic_cell_side_angstrom": 10.417, "positions_angstrom": {"Al": [[2.001, 1.098, 4.943], [1.508, 5.387, 2.916], [8.308, 8.83, 2.891], [8.421, 8.4, 5.911], [7.334, 4.982, 3.132], [4.495, 6.957, 2.318], [9.77, 0.528, 4.669], [4.708, 1.972, 3.69]], "B": [[9.831, 5.364, 9.151], [7.326, 2.236, 4.135], [3.231, 6.565, 9.168]], "N": [[2.213, 9.018, 2.357], [6.355, 5.578, 7.681], [2.732, 5.13, 9.31], [0.612, 0.641, 5.967], [3.689, 0.914, 2.471], [1.974, 0.067, 10.389], [3.066, 7.739, 10.116], [0.409, 4.294, 8.952], [7.316, 4.984, 1.263], [6.347, 1.159, 4.131], [7.186, 8.577, 4.419], [10.236, 5.986, 0.0], [0.559, 3.858, 3.418], [7.311, 3.231, 9.242], [9.104, 1.775, 7.627], [3.238, 10.131, 4.89], [0.204, 8.699, 0.46], [8.951, 0.803, 10.228], [5.775, 6.081, 3.568], [8.317, 7.473, 1.716], [8.675, 2.084, 4.689], [4.355, 4.934, 5.759], [4.717, 8.508, 3.266], [5.467, 7.168, 0.793], [3.76, 2.022, 5.565], [3.902, 0.309, 7.933], [3.364, 2.17, 10.067], [0.541, 6.925, 2.478], [4.712, 3.45, 7.978]], "O": [[5.19, 7.434, 5.864], [6.677, 0.67, 8.688], [5.509, 8.557, 8.705], [3.255, 5.955, 3.244], [4.249, 3.618, 3.354], [0.861, 5.646, 4.862], [8.359, 10.188, 5.704], [1.443, 1.604, 8.269], [5.128, 4.092, 0.168], [9.337, 2.269, 1.994], [9.963, 9.219, 3.655], [4.791, 9.97, 10.41], [10.4, 9.941, 8.419], [1.437, 2.247, 1.394], [7.143, 3.214, 6.588], [2.241, 3.755, 6.873], [0.779, 1.169, 3.579], [1.656, 7.982, 4.816], [6.924, 2.169, 1.122], [3.941, 6.7, 8.021], [7.57, 7.031, 9.722], [9.795, 3.964, 6.122], [9.87, 7.576, 6.033], [5.671, 10.177, 6.218], [6.843, 3.409, 3.655], [7.609, 7.92, 7.298], [8.707, 5.363, 4.12], [1.431, 6.326, 7.22], [8.969, 5.689, 8.171], [8.034, 10.397, 2.253], [1.972, 4.78, 1.316]], "Si": [[3.987, 3.66, 9.536], [2.714, 0.967, 9.006], [6.815, 10.257, 5.051], [1.587, 4.824, 7.857], [8.019, 1.619, 8.936], [5.34, 10.194, 8.805], [0.17, 0.899, 7.507], [2.763, 1.378, 1.1], [10.305, 10.132, 10.017], [6.43, 3.87, 7.893], [7.126, 6.637, 0.798], [4.437, 5.036, 4.048], [7.62, 6.619, 8.183], [5.719, 7.679, 4.346], [6.714, 3.65, 0.411], [4.968, 6.175, 6.85], [1.952, 8.829, 0.632], [8.696, 2.748, 6.258], [4.783, 8.301, 10.172], [0.397, 2.44, 2.606], [0.872, 6.96, 5.812], [3.809, 3.474, 6.499], [4.137, 0.371, 6.176], [3.55, 9.741, 3.255], [1.23, 4.971, 10.37], [9.926, 7.217, 1.155], [8.267, 1.259, 1.346], [0.968, 8.307, 3.35], [10.015, 4.567, 4.608]]}}, "notes_on_the_results": {"known_limit": "Over the 6 cells of amorphous Si₇₄Al₁₈B₈ oxynitride with 48% N, 2 of the 19 B atoms have only two neighbours. The learned potential's fast quench often leaves such atoms, so boron's coordination here, and the properties that depend on it, needn't be a real glass's."}, "run_times": ["melt and quench on the learned potential PET-MAD-S 1.6 (with VASP's single points, to correct its pressure), 6 runs (98 to 103 atoms): 6,176 to 7,464 s each on 4 vCPUs (AMD EPYC).", "r²SCAN+rVV10 relaxation in VASP, 6 runs (98 to 103 atoms): 278 to 331 s each on 16 vCPUs (AMD EPYC).", "r²SCAN response to a field in VASP, 4 runs (98 to 103 atoms): 419 to 1,195 s each on 16 vCPUs (AMD EPYC, Intel Xeon).", "r²SCAN+rVV10 force constants in VASP, 4 runs (98 to 103 atoms): 364 to 573 s each on 16 vCPUs (AMD EPYC, Intel Xeon).", "r²SCAN+rVV10 elastic constants in VASP, 6 runs (98 to 103 atoms): 462 to 901 s each on 16 vCPUs (AMD EPYC, Intel Xeon).", "HSE06 levels in VASP, 4 runs (98 to 103 atoms): 67 to 135 s each on 16 vCPUs (AMD EPYC, Intel Xeon).", "r²SCAN optical spectrum in VASP, 4 runs (98 to 103 atoms): 284 to 501 s each on 16 vCPUs (AMD EPYC, Intel Xeon)."]}